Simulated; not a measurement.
{"formula": "C15H12N4S", "space_group": "P-1", "property": "band gap", "method": {"name": "HSE06, without phonons or spin–orbit coupling, but for the values that name the coupling", "program": "dft", "known_error": ""}, "notes": ["Coordinates of k are in the reciprocal axes of the conventional cell."], "structure": {"cell": {"a": 8.442, "b": 9.465, "c": 9.695, "alpha": 70.33, "beta": 90.54, "gamma": 68.06}, "sites": [["C", "2i", 0.0151, 0.3176, 0.295], ["C", "2i", 0.0295, 0.1437, 0.1454], ["C", "2i", 0.0295, 0.806, 0.7447], ["C", "2i", 0.059, 0.6889, 0.3835], ["C", "2i", 0.1244, 0.6614, 0.2591], ["C", "2i", 0.1363, 0.8708, 0.6549], ["C", "2i", 0.1538, 0.5786, 0.5209], ["C", "2i", 0.2626, 0.4388, 0.7651], ["C", "2i", 0.2794, 0.5298, 0.2716], ["C", "2i", 0.3077, 0.4452, 0.5335], ["C", "2i", 0.3592, 0.0347, 0.8473], ["C", "2i", 0.3739, 0.4185, 0.4098], ["C", "2i", 0.4363, 0.0394, 0.3098], ["C", "2i", 0.4771, 0.7889, 0.2539], ["C", "2i", 0.4855, 0.0637, 0.7584], ["H", "2i", 0.0022, 0.9473, 0.8783], ["H", "2i", 0.0595, 0.207, 0.6278], ["H", "2i", 0.058, 0.3874, 0.1999], ["H", "2i", 0.1104, 0.1948, 0.0772], ["H", "2i", 0.0532, 0.7454, 0.1504], ["H", "2i", 0.1195, 0.2551, 0.3893], ["H", "2i", 0.3269, 0.5149, 0.1716], ["H", "2i", 0.3444, 0.0166, 0.382], ["H", "2i", 0.3773, 0.7836, 0.3239], ["H", "2i", 0.4312, 0.7971, 0.1448], ["H", "2i", 0.4649, 0.1453, 0.2951], ["H", "2i", 0.4949, 0.317, 0.4202], ["N", "2i", 0.1289, 0.5703, 0.664], ["N", "2i", 0.2231, 0.9195, 0.5777], ["N", "2i", 0.2535, 0.0119, 0.9155], ["N", "2i", 0.3702, 0.362, 0.6833], ["S", "2i", 0.2891, 0.3863, 0.9479]], "relaxed_in": "r²SCAN+rVV10", "starting_structure": "a measured one from the Crystallography Open Database"}, "values": {"band_gap_eV": 3.3, "gap_type": "indirect, but nearly direct", "valence_top_at": "zone-boundary point k = (0, 0, 0.5)", "conduction_bottom_at": "zone-boundary point k = (0, 0.5, 0)", "least_direct_gap_eV": 3.33, "least_direct_gap_at": "zone-boundary point k = (0, 0.5, 0)", "band_gap_with_spin_orbit_eV": 3.3}, "ground_state": {"method": "r²SCAN+rVV10", "program": "dft", "energy_above_hull_meV_per_atom": 272, "band_gap_eV": 2.5, "magnetic_order": "none"}, "notes_on_the_results": {"notes": ["Spin–orbit coupling doesn't change the gap in r²SCAN on this structure, and so is taken not to change HSE06's.", "The remaining notes are on the crystal's structure and ground state.", "Its volume ends 7% smaller than in the measured structure from which it began. The calculation leaves out thermal and zero-point expansion."]}, "run_times": {"this_property": ["HSE06 single point with band energies (64 atoms, 18 k-points, bands at 6 k-points): 43 s on 32 vCPUs (Intel Xeon).", "r²SCAN single point, 2 runs (64 atoms): 17 s (18 k-points) and 32 s (64 k-points) on 16 vCPUs (Intel Xeon).", "r²SCAN single point with band energies, 2 runs (64 atoms, 18 k-points): 26 s (bands at 15 k-points) and 35 s (bands at 68 k-points) on 16 vCPUs (Intel Xeon).", "r²SCAN+SOC single point with band energies (64 atoms, 18 k-points, with a search for the band edges over many further k-points): 66 s on 16 vCPUs (Intel Xeon).", "Together these used 70 vCPU-minutes.", "Of these, the runs added for a study of the band edges with spin–orbit coupling (methods run: r²SCAN, r²SCAN+SOC) used 47 vCPU-minutes.", "A calculation may also rest on runs that weren't added for it."]}}